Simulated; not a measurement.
{"formula": "LuNbO4", "space_group": "C2/m", "property": "band gap", "method": {"name": "HSE06, without phonons or spin–orbit coupling, but for the values that name the coupling", "program": "dft"}, "notes": ["The change that spin–orbit coupling makes to the gap is from HSE06 made self-consistent with it.", "Coordinates of k are in the reciprocal axes of the conventional cell."], "values": {"band_gap_eV": 4.9, "gap_type": "indirect", "valence_top_at": "zone-boundary point k = (0.5, 0.5, 0)", "conduction_bottom_at": "zone-boundary point k = (0, 0, 0.5)", "least_direct_gap_eV": 5.35, "least_direct_gap_at": "zone-boundary point k = (0, 0, 0.5)", "band_gap_with_spin_orbit_eV": 4.9, "least_direct_gap_with_spin_orbit_eV": 5.31}, "structure": {"cell": {"a": 13.281, "b": 3.954, "c": 7.047, "beta": 106.57}, "sites": [["Lu", "4i", 0.1962, 0, 0.2915], ["Nb", "4i", 0.0987, 0, 0.7102], ["O", "4i", 0.0496, 0, 0.3675], ["O", "4i", 0.1332, 0, 0.9779], ["O", "4i", 0.243, 0, 0.6415], ["O", "4i", 0.3753, 0, 0.3069]], "relaxed_in": "r²SCAN", "starting_structure": "a calculated one from the Materials Project"}, "ground_state": {"method": "r²SCAN", "program": "dft", "energy_above_hull_meV_per_atom": 85, "band_gap_eV": 3.76, "magnetic_order": "none"}, "notes_on_the_results": {"notes": ["The remaining notes are on the crystal's structure and ground state.", "The crystal lies 85 meV per atom above another structure of this formula, one from the Materials Project in space group C2/c."], "on_the_method": {"known_error": "In our tests on 35 oxides of early transition metals to which it gave over 4 eV, HSE06's gap was always wider than the measured one, mostly an edge of absorption, by 1.0 eV on average."}}, "run_times": {"this_property": ["HSE06 single point with band energies (12 atoms, 36 k-points, bands at 7 k-points): 22 s on 16 vCPUs (AMD EPYC).", "r²SCAN+SOC single point with band energies (12 atoms, 36 k-points, with a search for the band edges over many further k-points): 13 s on 16 vCPUs (AMD EPYC).", "HSE06+SOC single point with band energies (12 atoms, 36 k-points, bands at 2 k-points): 1.8 min on 16 vCPUs (AMD EPYC).", "Together these used 38 vCPU-minutes."]}}